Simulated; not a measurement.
{"formula": "NdAlO3", "space_group": "R-3c", "property": "relaxed structure and formation energy", "method": {"name": "r²SCAN", "program": "our DFT code", "known_error": "On compounds of trivalent lanthanides with 4f in the core in our tests, it missed measured volumes by 1.5% and five formation enthalpies by 0.1 eV per atom on average. Its competing phases and elements may have used any of our builds. Put on one zero, their energies agreed within 0.13 meV per atom in nine of ten, but about one magnetic run in fifty ended in another state."}, "notes": ["A learned potential took the relaxation's first steps, and DFT finished it. No distortion of lower symmetry was looked for, except any that an order of spins or orbitals brings, so the crystal may be unstable against one.", "The hull is built from a list of measured and predicted phases of these elements, in the same method. Most of those were relaxed by a learned potential and then loosely by DFT, which in a few left the potential's cell as it was.", "The formation energy is relative to double hcp Nd, fcc Al and O₂ molecules.", "Nd is calculated as trivalent, with its 4f electrons held in the core, so their moment and levels are left out. Its PAW file is pslibrary's, regenerated with an added f projector that was set by agreement with VASP.", "Holding 4f in the core leaves false steps in formation energy from one lanthanide to the next. In our tests against measurement, and relative to La₂O₃, the sesquioxides in plain r²SCAN are bound too weakly by 0.4 eV for each Pr, 0.25 for Nd and 0.1 for Sm, and too strongly by up to 0.1 for Tb to Er and 0.2 for Tm. Gd's and Lu's, with 4f in the valence, are 0.15 and 0.2 too weak on that scale. The steps are smaller in alloys. The energy above the hull mostly cancels these steps. A frozen 4f shell overstates the lanthanides' contraction. In our r²SCAN tests against measured cells, insulators' volumes were typically 2% too large with Pr or Nd and 1 to 2% too small with Dy to Tm, against 0.5% too large with Y, La or Lu.", "The gap in r²SCAN is usually too narrow, but the 4f levels that are left out, above all Pr's and Tb's, can really lie inside a wide gap, and make the real one narrower still."], "structure": {"cell": {"a": 5.335, "c": 12.914}, "sites": [["Nd", "6a", 0, 0, 0.25], ["Al", "6b", 0, 0, 0], ["O", "18e", 0.4514, 0, 0.25]], "relaxed_in": "r²SCAN", "before_relaxation": {"source": "a calculated one from the Materials Project", "space_group": "R-3c", "cell": {"a": 5.331, "c": 12.89}, "sites": [["Nd", "6a", 0, 0, 0.25], ["Al", "6b", 0, 0, 0], ["O", "18e", 0.4509, 0, 0.25]]}}, "values": {"formation_energy_eV_per_atom": -3.577, "energy_above_hull_meV_per_atom": 0, "band_gap_eV": 4.76, "gap_is_direct": false, "least_direct_gap_eV": 4.8, "density_g_per_cm3": 6.86, "volume_Å3_per_atom": 10.61, "magnetic_order_without_4f_moments": "none", "dimensions_of_bonding": 3, "is_polar": false, "nearest_neighbours_Å": {"Al–O": 1.9, "Nd–O": 2.41}, "neighbours": {"Nd": "12 O (3 at 2.41, 6 at 2.66 and 3 at 2.93 Å) [NdO₁₂ cuboctahedron]", "Al": "6 O at 1.90 Å [AlO₆ octahedron]", "O": "2 Al at 1.90 Å (164° apart) and 4 Nd (1 at 2.41, 2 at 2.66 and 1 at 2.93 Å)"}, "shortest_distances_of_other_pairs_Å": {"Nd–Al": 3.23, "Nd–Nd": 3.76, "Al–Al": 3.76}, "lowest_mixture_of_other_formulas": [{"formula": "Nd4Al2O9", "space_group": "P2_1/c", "share_of_atoms": 0.75, "formation_energy_eV_per_atom": -3.568, "structure_is_from": "the Materials Project"}, {"formula": "Al2O3", "space_group": "R-3c", "share_of_atoms": 0.25, "formation_energy_eV_per_atom": -3.308, "structure_is_from": "the Materials Project"}], "energy_above_that_mixture_meV_per_atom": -74}, "measured": ["The measured thermal conductivity of the lattice is 7.5 W/(m K), at room temperature, on a twinned crystal (Morelli, Journal of Materials Research, 1992).", "The measured static permittivity is 21.9, at 5 MHz, by dielectric measurements, on a ceramic of about 97% density (from a paper on the web site osti.gov).", "Measured: density 6.89 g/cm³ (perovskite, from unit-cell volume).", "Measured: density 7030 kg/m³.", "Measured: formation enthalpy -1794.1 kJ/mol (perovskite, 298 K).", "Measured: volume 10.69 Å³/atom (diffraction)."], "notes_on_the_results": {"notes": ["Through its 12 O, Nd shares faces with 6 Nd and 8 Al, and corners with 12 Nd. Through its 6 O, Al shares faces with 8 Nd, and corners with 6 Al (Al–O–Al 164°).", "Another structure of this formula, one built by analogy with a form of LaAlO₃, in space group Imma, is level with the crystal, and has nearly the same volume.", "The relaxed crystal is itself among the listed phases, one from the Materials Project, and the Materials Project or the COD lists a sample in its space group.", "No moments survive from a start with parallel spins.", "The band gap is indirect, from the zone-boundary point k = (0, 0.5, 1) to Γ. The least direct gap lies at Γ. Here k is in the reciprocal axes of the conventional cell."]}, "run_times": {"relaxation_and_ground_state": ["Our DFT code, r²SCAN single point, 2 runs (10 atoms): 6 s (108 k-points, spin-polarised) and 7 s (7×7×7 k-mesh) on 4 vCPUs (Intel Xeon).", "Our DFT code, r²SCAN relaxation (10 atoms, 108 k-points, 6 steps): 7 s on 4 vCPUs (Intel Xeon).", "Our DFT code, r²SCAN single point with band energies, 2 runs (10 atoms, 108 k-points): 9 s (bands at 16 k-points) and 14 s (bands at 66 k-points) on 4 vCPUs (Intel Xeon).", "Together these used 2.9 vCPU-minutes."]}}